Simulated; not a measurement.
{"formula": "RbH", "space_group": "Fm-3m", "property": "relaxed structure and ground state", "method": {"name": "LAK", "program": "VASP 6.6.1", "in_general": "The crystal is relaxed with density functional theory in VASP, a plane-wave PAW code, using LAK, a meta-GGA functional, with spin. DFT starts from a learned potential's guess (PET-MAD or PET-OMat) where that lies near the starting structure, and from the starting structure too where the guess goes far. A few collinear magnetic orders are tried wherever a moment survives, and the relaxation keeps the starting symmetry unless such an order lowers it. All this is at 0 K, for perfectly ordered crystals, without zero-point energy, spin–orbit coupling, a Hubbard U or long-range dispersion forces. VASP gives the energies, forces and stresses, and our own optimiser moves the atoms and the cell, with the stress corrected for the finite cutoff."}, "values": {"volume_Å3_per_atom": 26.39, "density_g_per_cm3": 2.72, "formation_energy_eV_per_atom": -0.298, "band_gap_eV": 3.29, "least_direct_gap_eV": 3.29, "magnetic_order": "none"}, "structure": {"cell": {"a": 5.954}, "sites": [["Rb", "4a", 0, 0, 0], ["H", "4b", 0.5, 0.5, 0.5]], "relaxed_in": "LAK", "starting_structure": "a measured one, of the deuterated compound, from the Crystallography Open Database", "before_relaxation": {"space_group": "Fm-3m", "cell": {"a": 6.026}, "sites": [["Rb", "4a", 0, 0, 0], ["H", "4b", 0.5, 0.5, 0.5]]}}, "measured": ["Measured at 298 K: a = 6.026 Å (Fahlquist et al., Journal of the American Chemical Society, 2011; COD 4106785). That crystal had deuterium in place of hydrogen. The relaxed volume is 3.5% smaller."], "notes_on_the_results": {"notes": ["Relaxed RbH: space group Fm-3m, 2 atoms in the primitive cell, 26.39 Å³ per atom, 2.72 g/cm³", "Neighbours: Rb has 6 H at 2.98 Å [RbH₆ octahedron]. H has 6 Rb at 2.98 Å.", "Formation energy: −0.298 eV per atom, from bcc Rb (space group Im-3m) and H₂ molecules.", "Magnetism: no moments survive from a start with parallel spins.", "Band gap (LAK): 3.29 eV, direct, at L."]}, "run_times": {"this_calculation": ["VASP, LAK single point (2 atoms, 5×5×5 k-mesh, spin-polarised, light settings): 24 s on 4 vCPUs (AMD EPYC).", "The learned potential PET-OMat, finite-difference Hessian to precondition DFT's relaxation, 2 runs (2 atoms): 6 to 8 s each on 4 vCPUs (Intel Xeon).", "VASP, LAK relaxation, 2 runs (2 atoms, 3 steps): 62 s (5×5×5 k-mesh) and 75 s (7×7×7 k-mesh) on 4 vCPUs (AMD EPYC).", "VASP, LAK single point with band energies (2 atoms, 6×6×6 k-mesh, bands at 50 k-points): 58 s on 4 vCPUs (AMD EPYC).", "Together these used 16 vCPU-minutes."]}}